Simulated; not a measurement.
{"formula": "FePd5Te", "space_group": "P4/mmm", "property": "Bader charges", "method": {"name": "r²SCAN, with Bader's analysis of the density", "program": "our DFT code", "known_error": "In our tests on over 100 crystals, our DFT code's and VASP's mean charges of an element differed by 0.01 e in the median, and by about 0.3 e at most, in perchlorates, where our DFT code's match a calculation with all the electrons."}, "notes": ["A Bader charge is not an oxidation state: in a salt it's usually smaller, and in an alloy it also counts how the atoms share the space.", "Our own script averages the atoms' charges, and gives any maximum of the density on a bond between two like atoms of a non-metal or metalloid to those atoms.", "Electrons between the atoms, as in an electride, count as an atom's unless the density has a maximum there.", "The values leave out spin–orbit coupling.", "The remaining notes are on the crystal's structure and ground state.", "r²SCAN can give a metal moments that are too large, or that the real one lacks, and can choose the wrong order."], "structure": {"cell": {"a": 3.969, "c": 7.396}, "sites": [["Fe", "1a", 0, 0, 0], ["Pd", "1c", 0.5, 0.5, 0], ["Pd", "4i", 0, 0.5, 0.2526], ["Te", "1d", 0.5, 0.5, 0.5]], "relaxed_in": "r²SCAN", "starting_structure": "a calculated one from the Alexandria database"}, "values": {"mean_charges_e": {"Fe": 0.85, "Pd": -0.22, "Te": 0.26}, "mean_basin_volumes_Å3": {"Fe": 11.0, "Pd": 16.8, "Te": 21.4}}, "ground_state": {"method": "r²SCAN", "program": "our DFT code", "energy_above_hull_meV_per_atom": 27, "magnetic_order": "antiferromagnetic"}, "run_times": {"this_property": ["Our DFT code, r²SCAN single point with Bader charges (14 atoms, 392 k-points, spin-polarised): 31 s on 16 vCPUs (AMD EPYC)."]}}